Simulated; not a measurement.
{"formula": "V6PtGa", "space_group": "Amm2", "property": "plasma frequency and Fermi velocity", "method": {"name": "r²SCAN", "program": "The DFT code and BoltzTraP2 26.3.1", "known_error": "In our tests on 28 metals, its plasma frequencies missed the measured ones by 13% in the median and were mostly too high, most of all in the magnets Fe and FeSn, at 1.7 and 2.6 times the measured."}, "notes": ["BoltzTraP2 interpolated the bands from 1452 irreducible k-points. The sums over the Fermi surface are at 300 K, without spin–orbit coupling. The plasma frequency is Drude's, unscreened. All electrons are taken to have one mean free path λ, which isn't calculated. Correlations that make electrons heavier are left out.", "These are the figures of the magnetic order that is given, and can change much with that order.", "The remaining notes are on the crystal's structure and ground state.", "r²SCAN can give a metal moments that are too large, or that the real one lacks, and can choose the wrong order."], "caution": "The crystal's structure or ground state is in some doubt; see the notes after the results.", "structure": {"cell": {"a": 4.269, "b": 5.884, "c": 8.715}, "sites": [["V", "2a", 0, 0, 0], ["V", "2b", 0.5, 0, 0.2575], ["V", "4d", 0, 0.2484, 0.2457], ["V", "4e", 0.5, 0.2435, 0.0217], ["Pt", "2a", 0, 0, 0.4921], ["Ga", "2b", 0.5, 0, 0.7783]], "relaxed_in": "r²SCAN", "starting_structure": "a calculated one from the Alexandria database"}, "values": {"plasma_frequency_eV": 2.49, "rms_fermi_velocity_1e5_m_per_s": 1.95, "resistivity_times_mean_free_path_1e-16_ohm_m2": 17.3, "lowest_plasma_frequency_eV": 2.41, "highest_plasma_frequency_eV": 2.6, "resistivity_times_mean_free_path_along_best_axis_1e-16_ohm_m2": 16.7, "resistivity_times_mean_free_path_along_worst_axis_1e-16_ohm_m2": 18.0, "spin_polarisation_of_current_percent": -1}, "ground_state": {"method": "r²SCAN", "program": "dft", "energy_above_hull_meV_per_atom": 99, "magnetic_order": "ferrimagnetic"}, "notes_on_the_results": {"notes": ["The plasma frequency is 2.60 eV along b, 2.44 along c and 2.41 along a, with a root mean square of 2.49.", "The resistivity times λ is 16.7 × 10⁻¹⁶ Ω m² along c, 17.1 along b and 18.0 along a, with a harmonic mean of 17.3.", "The mean plasma frequency is 1.75 eV for the majority spin and 1.76 eV for the minority spin, which add in squares. In these sums the two spins have 0.45 and 0.41 states per eV and atom, with root-mean-square velocities of 1.90 and 2.00 × 10⁵ m/s. With one relaxation time, the current's spin polarisation is 1%, in favour of the minority spin.", "The remaining notes are on the crystal's structure and ground state.", "Another structure of this formula, one from OQMD in space group Pm-3, lies 90 meV per atom below the crystal."]}, "run_times": {"this_property": ["r²SCAN single point with band energies, 6 runs (8 atoms, 768 k-points, spin-polarised): from 50 s (bands at 320 k-points) to 1.9 min (bands at 726 k-points) on 16 vCPUs (Intel Xeon), summing to 7.1 min.", "BoltzTraP2, band interpolation and Boltzmann transport, 3 runs (8 atoms, 14 bands): from 8 s (200 irreducible k-points) to 22 s (1,452 irreducible k-points) on 4 vCPUs (AMD EPYC), summing to 40 s.", "Together these used 1.9 vCPU-hours."]}}